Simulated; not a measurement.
{"formula": "TlBr", "space_group": "Pm-3m", "property": "relaxed structure and ground state", "method": {"name": "r²SCAN", "program": "VASP 6.6.1", "in_general": "The crystal is relaxed with density functional theory in VASP, a plane-wave PAW code, using r²SCAN, a meta-GGA functional, with spin. DFT starts from a learned potential's guess (PET-MAD or PET-OMat) where that lies near the starting structure, and from the starting structure too where the guess goes far. A few collinear magnetic orders are tried wherever a moment survives, and the relaxation keeps the starting symmetry unless such an order lowers it. All this is at 0 K, for perfectly ordered crystals, without zero-point energy, spin–orbit coupling, a Hubbard U or long-range dispersion forces. VASP gives the energies, forces and stresses, and our own optimiser moves the atoms and the cell, with the stress corrected for the finite cutoff.", "caveats": ["Spin–orbit coupling, which is left out, may narrow this gap. In our tests on 202 insulators with thallium, pooled over methods from PBE and r²SCAN to hybrids and G₀W₀, it took 0.15 eV off the gap in the median, and up to 1.0."]}, "structure": {"cell": {"a": 3.996}, "sites": [["Tl", "1a", 0, 0, 0], ["Br", "1b", 0.5, 0.5, 0.5]], "relaxed_in": "r²SCAN", "starting_structure": "a measured one from the Crystallography Open Database", "before_relaxation": {"space_group": "Pm-3m", "cell": {"a": 3.98}, "sites": [["Tl", "1a", 0, 0, 0], ["Br", "1b", 0.5, 0.5, 0.5]]}}, "values": {"volume_Å3_per_atom": 31.89, "density_g_per_cm3": 7.4, "formation_energy_eV_per_atom": -0.974, "cohesive_energy_eV_per_atom": 2.67, "band_gap_eV": 2.33, "least_direct_gap_eV": 2.33, "magnetic_order": "none"}, "measured": ["Measured at an unlisted temperature: a = 3.980 Å (Wyckoff, Crystal Structures, volume 1, 1963; COD 9008825). The relaxed volume is 1.2% larger."], "notes_on_the_results": {"notes": ["Relaxed TlBr: space group Pm-3m, 2 atoms in the primitive cell, 31.89 Å³ per atom, 7.40 g/cm³", "Neighbours: Tl has 8 Br at 3.46 Å [TlBr₈ cube]. Br has 8 Tl at 3.46 Å. The shortest Tl–Tl distance is 4.00 Å.", "Formation energy: −0.974 eV per atom, from hcp Tl (space group P6_3/mmc) and solid Br₂ (space group Cmce).", "Cohesive energy: 2.67 eV per atom, from free atoms. The elements' own are Tl 2.08, Br 1.32. These all leave out spin–orbit coupling, which usually lowers a free atom's energy more than a bound one's, and so would probably lower the crystal's cohesive energy.", "Magnetism: no moments survive from a start with parallel spins.", "Band gap (r²SCAN): 2.33 eV, direct, at X. Spin–orbit coupling, which is left out, may narrow this gap. In our tests on 202 insulators with thallium, pooled over methods from PBE and r²SCAN to hybrids and G₀W₀, it took 0.15 eV off the gap in the median, and up to 1.0."]}, "run_times": {"this_calculation": ["VASP, r²SCAN single point (2 atoms, 5×5×5 k-mesh, spin-polarised, light settings): 23 s on 4 vCPUs (AMD EPYC).", "The learned potential PET-OMat, finite-difference Hessian to precondition DFT's relaxation, 2 runs (2 atoms): 9 s each on 4 vCPUs (AMD EPYC).", "VASP, r²SCAN relaxation, 2 runs (2 atoms, 3 steps): 47 s (5×5×5 k-mesh) and 64 s (500 k-points) on 4 vCPUs (AMD EPYC).", "VASP, r²SCAN single point with band energies (2 atoms, 128 k-points, bands at 49 k-points): 34 s on 4 vCPUs (AMD EPYC).", "Together these used 12 vCPU-minutes."]}}